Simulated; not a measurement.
{"formula": "Ba2Mg2GeSi", "space_group": "P-6m2", "property": "relaxed structure and formation energy", "method": {"name": "r²SCAN", "program": "dft", "known_error": "On alloys and other crystals with few anions or none in our tests, it missed measured formation enthalpies by 0.05 eV per atom and volumes by 1.5% on average. Its competing phases and elements may have used any of our builds. Put on one zero, their energies agreed within 0.13 meV per atom in nine of ten, but about one magnetic run in fifty ended in another state."}, "notes": ["A learned potential took the relaxation's first steps, and DFT finished it. No distortion of lower symmetry was looked for, except any that an order of spins or orbitals brings, so the crystal may be unstable against one.", "The hull is built from a list of measured and predicted phases of these elements, in the same method. Most of those were relaxed by a learned potential and then loosely by DFT, which in a few left the potential's cell as it was.", "A label such as Mg1 counts that element's sites, in the structure's order."], "caution": "Some of these results are doubtful; see the notes after them.", "structure": {"cell": {"a": 4.712, "c": 9.593}, "sites": [["Ba", "2g", 0, 0, 0.2493], ["Mg", "1c", "1/3", "2/3", 0], ["Mg", "1f", "2/3", "1/3", 0.5], ["Ge", "1d", "1/3", "2/3", 0.5], ["Si", "1e", "2/3", "1/3", 0]], "relaxed_in": "r²SCAN", "before_relaxation": {"source": "a calculated one from the Open Quantum Materials Database", "space_group": "P-6m2", "cell": {"a": 4.734, "c": 9.582}, "sites": [["Ba", "2g", 0, 0, 0.2486], ["Mg", "1c", "1/3", "2/3", 0], ["Mg", "1f", "2/3", "1/3", 0.5], ["Ge", "1d", "1/3", "2/3", 0.5], ["Si", "1e", "2/3", "1/3", 0]]}}, "values": {"formation_energy_eV_per_atom": -0.469, "energy_above_hull_meV_per_atom": 91, "cohesive_energy_eV_per_atom": 3.14, "band_gap_eV": 0.15, "gap_is_direct": false, "least_direct_gap_eV": 0.31, "density_g_per_cm3": 3.82, "volume_Å3_per_atom": 30.74, "magnetic_order": "none", "dimensions_of_bonding": 3, "is_polar": false, "nearest_neighbours_Å": {"Mg–Ge": 2.72, "Mg–Si": 2.72, "Ba–Mg": 3.62}, "neighbours": {"Ba": "6 Mg (3 at 3.62 and 3 at 3.63 Å), 3 Si at 3.62 Å and 3 Ge at 3.63 Å", "Mg1": "3 Si at 2.72 Å and 6 Ba at 3.62 Å", "Mg2": "3 Ge at 2.72 Å and 6 Ba at 3.63 Å", "Ge": "3 Mg at 2.72 Å and 6 Ba at 3.63 Å", "Si": "3 Mg at 2.72 Å and 6 Ba at 3.62 Å"}, "lowest_mixture_of_other_formulas": [{"formula": "BaMgGe", "space_group": "P4/nmm", "share_of_atoms": 0.5, "formation_energy_eV_per_atom": -0.643, "structure_is_from": "the Materials Project"}, {"formula": "BaMgSi", "space_group": "P4/nmm", "share_of_atoms": 0.5, "formation_energy_eV_per_atom": -0.477, "structure_is_from": "the Materials Project"}], "energy_above_that_mixture_meV_per_atom": 91}, "notes_on_the_results": {"notes": ["With a gap as narrow as this crystal's, r²SCAN can put the wrong valley lowest, as it does in Ge.", "The formation energy is relative to bcc Ba, hcp Mg, diamond Ge and diamond Si.", "Another structure of this formula, one from OQMD in space group P4mm, lies 91 meV per atom below the crystal. That structure has a formation energy of −0.560 eV per atom and 28.5 Å³ per atom, and is listed with 6 atoms in its primitive cell. On its own mesh of k-points, that structure's gap is zero in r²SCAN.", "No moments survive from a start with parallel spins.", "The band gap is indirect, from Γ to M. The least direct gap lies at Γ.", "In r²SCAN, a gap as narrow as this crystal's is often half the real one, or less."]}, "run_times": {"relaxation_and_ground_state": ["The learned potential PET-MAD, first guess at the structure, which DFT may not use (6 atoms): 14 s on 4 vCPUs (AMD EPYC).", "r²SCAN single point, 4 runs (6 atoms): from 5 s (81 k-points, spin-polarised, light settings) to 7 s (256 k-points) on 4 vCPUs (AMD EPYC), summing to 25 s.", "r²SCAN relaxation (6 atoms, 108 k-points, 5 steps): 9 s on 4 vCPUs (AMD EPYC).", "r²SCAN single point with band energies, 2 runs (6 atoms, 196 k-points): 6 s (bands at 8 k-points) and 8 s (bands at 76 k-points) on 4 vCPUs (AMD EPYC).", "Together these used 4.1 vCPU-minutes."]}}